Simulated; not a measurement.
{"formula": "Bi2SiO5", "space_group": "Cmc2_1", "property": "refractive index and optical absorption", "method": {"name": "r²SCAN by independent particles, moved to HSE06's gap, without excitons, local fields, phonons or spin–orbit coupling", "program": "dft", "known_error": "In our tests on 54 crystals with direct gaps over 1.2 eV, it missed the refractive index measured below the gap by 3% on average, while Abbe numbers were about a quarter too high, and absorption near the edge was often only half the measured."}, "notes": ["If p, d or f levels of Bi form a band edge, spin–orbit coupling mixes them, which can shrink the spread between polarisations.", "The onsets share the error of HSE06's gap. In our tests on 56 compounds of Tl, Pb or Bi, HSE06 without spin–orbit coupling missed the measured gap by 0.5 eV on average, and was usually too wide.", "The remaining notes are on the crystal's structure and ground state.", "With spin–orbit coupling a gap in r²SCAN is usually too narrow, so it needn't be nearer the real one than the gap without."], "caution": "Some of these results are doubtful; see the notes after them.", "structure": {"cell": {"a": 15.232, "b": 5.491, "c": 5.341}, "sites": [["Bi", "8b", 0.1654, 0.2186, 0], ["Si", "4a", 0, 0.3224, 0.4383], ["O", "4a", 0, 0.4777, 0.7037], ["O", "8b", 0.0909, 0.1742, 0.418], ["O", "8b", 0.2512, 0.4865, 0.2249]], "relaxed_in": "r²SCAN", "starting_structure": "a calculated one from the Materials Project"}, "values": {"refractive_index_at_long_wavelengths": 2.11, "electronic_permittivity": 4.45, "refractive_index_at_589_nm": 2.16, "refractive_index_at_589_nm_by_polarisation": {"along a": 2.12, "along b": 2.18, "along c": 2.19}, "birefringence_at_long_wavelengths": 0.068, "birefringence_at_589_nm": 0.075, "abbe_number": 29, "onset_of_direct_absorption_at_1_per_μm_eV": 4.11, "onset_above_band_gap_eV": 0.09, "onset_of_direct_absorption_at_10_per_μm_eV": 5.5, "direct_absorption_at_589_nm_per_μm": 0, "efficiency_of_an_ideal_solar_cell_0.5_μm_thick_by_direct_absorption_percent": 0.0}, "ground_state": {"method": "r²SCAN", "program": "dft", "energy_above_hull_meV_per_atom": 11, "magnetic_order": "none"}, "notes_on_the_results": {"notes": ["Every transition is moved up by 0.71 eV, which makes the least direct gap 4.02 eV, as in HSE06. That is also its band gap.", "The transition across r²SCAN's least direct gap, at Γ, is allowed: its Kane energy 2|p|²/m is 1.5 eV, as a mean over polarisations (4.6 along a, 0.00 along b and 0.00 along c).", "Some polarisation reaches 1 per μm at 4.03 eV, and at 5.03 eV all of them do, a spread of 1.00 eV. By axis, it is first reached at 4.03 eV along a, 5.03 eV along b and 4.56 eV along c.", "Up to 11 eV, the mean ε₂, smoothed, has peaks of 8.0 at 6.1 eV and 8.2 at 8.1 eV.", "Spin–orbit coupling, which is left out, narrows the least direct gap by 0.28 eV, and may move the onsets by as much.", "The remaining notes are on the crystal's structure and ground state.", "Without spin–orbit coupling, a wide gap in r²SCAN of an oxide of Bi is typically within about 10% of the measured edge of absorption."]}, "run_times": {"this_property": ["HSE06 single point (16 atoms, 24 k-points): 29 s on 16 vCPUs (AMD EPYC).", "r²SCAN single point with independent-particle optics, 2 runs (16 atoms, 72 k-points): 17 s (1 k-point for the optics, 26 empty bands) and 6.8 min (49 empty bands) on 4 vCPUs (AMD EPYC).", "Together these used 36 vCPU-minutes."]}}